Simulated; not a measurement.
{"formula": "VP4O12", "space_group": "C2/c", "property": "altermagnetism and spin splitting", "method": {"name": "r²SCAN+U (U = 1 eV on V)", "program": "dft", "known_error": "Its classing of a given order agreed with a second analysis for all 137 antiferromagnets in our tests, so it is as sure as the calculated order and structure."}, "notes": ["The remaining notes are on the crystal's structure and ground state.", "r²SCAN+U can choose the wrong magnetic order, or give one to a crystal that really has none.", "A U can give moments to a compound with one d electron that really has none, as it does the metal SrVO₃, and VO₂, whose ions really pair."], "structure": {"cell": {"a": 11.736, "b": 8.18, "c": 10.103, "beta": 120.19}, "sites": [["V", "4e", 0, 0.0563, 0.25], ["P", "8f", 0.0026, 0.2563, 0.9758], ["P", "8f", 0.2055, 0.4826, 0.1867], ["O", "8f", 0.0225, 0.2274, 0.3946], ["O", "8f", 0.0235, 0.114, 0.8994], ["O", "8f", 0.1066, 0.3683, 0.6514], ["O", "8f", 0.1305, 0.3689, 0.0377], ["O", "8f", 0.1792, 0.05, 0.3269], ["O", "8f", 0.2363, 0.4059, 0.3307]], "relaxed_in": "r²SCAN+U (U = 1 eV on V)", "starting_structure": "a calculated one from the Materials Project"}, "values": {"is_altermagnet": false, "largest_spin_moment_within_a_sphere_μB": 0.82}, "ground_state": {"method": "r²SCAN+U", "program": "dft", "energy_above_hull_meV_per_atom": 19, "magnetic_order": "antiferromagnetic"}, "notes_on_the_results": {"notes": ["In the calculated order, spins are opposed in all of the V–V pairs at 5.13 Å and in all at 6.34 Å. The real crystal's pattern can be another.", "It isn't an altermagnet, since an inversion takes one spin's atoms to the other's, which makes the two spins' bands the same at every k-point. None of the orders that were searched is one."]}}